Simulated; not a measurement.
{"formula": "Zn2Ge2As3P", "space_group": "C2", "property": "band gap under pressure", "method": {"name": "r²SCAN, from cells of slightly less and more volume with the shape and atoms relaxed, at 0 K", "program": "dft", "known_error": "In our tests of r²SCAN on nine mostly stiff crystals without moments, the gap's dE/d ln V was on average 1.0 eV from the measured one and its dE/dP 7 meV per GPa, though a soft crystal's error per GPa can be many times that."}, "values": {"gap_slope_with_pressure_meV_per_GPa": 91.5, "gap_slope_with_log_volume_eV": -6.71, "least_direct_gap_slope_with_log_volume_eV": -6.71, "hydrostatic_bulk_modulus_GPa": 73.3}, "structure": {"cell": {"a": 12.392, "b": 5.625, "c": 5.605, "beta": 116.63}, "sites": [["Zn", "4c", 0.1208, 0, 0.8613], ["Ge", "4c", 0.1236, 0.4862, 0.3787], ["As", "2a", 0, 0.7393, 0], ["As", "4c", 0.2499, 0.2405, 0.2488], ["P", "2b", 0, 0.2484, 0.5]], "relaxed_in": "r²SCAN", "starting_structure": "a calculated one from the Open Quantum Materials Database"}, "ground_state": {"method": "r²SCAN", "program": "dft", "energy_above_hull_meV_per_atom": 3, "band_gap_eV": 0.91, "magnetic_order": "none"}, "notes_on_the_results": {"notes": ["With 2% less and more volume (steps of 0.02 in ln V), and the shape and atoms relaxed, the pressure changes by +1.53 and −1.40 GPa, which is a bulk modulus of 73.3 GPa. Each 1% of volume changes a by 0.33%, b by 0.33% and c by 0.34%, and the angles too.", "The r²SCAN gap changes by +135 meV when squeezed and by −133 meV when stretched, so dE/d ln V is −6.71 eV and dE/dP is 91.5 meV per GPa.", "The gap stays direct, so the least direct gap has nearly the same slope.", "The remaining notes are on the crystal's structure and ground state.", "At its size, the gap in r²SCAN is typically 20 to 40% too narrow, by our tests, and can be under half the real one."]}, "run_times": {"this_property": ["r²SCAN relaxation in a fixed cell, 7 runs (8 atoms, 216 k-points): from 12 s (2 steps) to 69 s (4 steps) on 16 vCPUs, summing to 4.5 min.", "r²SCAN single point with band energies, 3 runs (8 atoms): from 13 s (48 k-points, bands at 76 k-points) to 36 s (128 k-points, bands at 64 k-points) on 4 vCPUs (AMD EPYC), summing to 65 s.", "Together these used 77 vCPU-minutes."]}}